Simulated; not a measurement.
{"formula": "Hf2RhIrAs2", "space_group": "Pm", "property": "point defect", "of": {"defect": "C on As's site", "site": ["As", "1b", 0.1244, 0.5, 0.8752]}, "method": {"name": "HSE06 supercell at one k-point, with the atoms held where r²SCAN left them after a search in PBEsol, and corrected for its size", "program": "VASP 6.6.1, with our DFT code for the band gap and the permittivities, our DFT code for the step to the valence-band top, and pydefect 0.10.1 for the correction", "known_error": "Only two deep acceptors' levels were checked, which were 0.06 and 0.13 eV deeper than measured. Any check of this hybrid's levels against measurement, here or in the notes, used r²SCAN's step from the supercell's highest filled level to the valence-band top. None was repeated with the hybrid's own step, which is used here. That step is calculated in our DFT code, and is taken to be the same in VASP."}, "notes": ["This method has missed carriers that trap themselves on low-spin Co in its oxides, so it may miss one on Ir and Rh here, and a level near a band edge may in truth be deeper.", "Only the nearest neighbours are listed, so longer bonds may be left out.", "The remaining notes are on the crystal's structure and ground state.", "The ground state's band edges weren't searched for again with spin–orbit coupling, so its gap with that may be too wide. The ground state's two gaps alone don't show whether spin–orbit coupling has inverted the bands."], "caution": "The crystal's structure or ground state is in some doubt; see the notes after the results.", "structure": {"cell": {"a": 7.436, "b": 4.293, "c": 14.236, "beta": 100.03}, "sites": [["Hf", "1a", 0, 0, 0], ["Hf", "1a", 0.2478, 0, 0.7499], ["Hf", "1a", 0.4981, 0, 0.5008], ["Hf", "1a", 0.7495, 0, 0.2484], ["Hf", "1b", 0.0023, 0.5, 0.5011], ["Hf", "1b", 0.2491, 0.5, 0.2484], ["Hf", "1b", 0.5, 0.5, 0.0011], ["Hf", "1b", 0.7522, 0.5, 0.7512], ["Rh", "1a", 0.1869, 0, 0.5631], ["Rh", "1a", 0.6876, 0, 0.0611], ["Rh", "1a", 0.9374, 0, 0.8135], ["Rh", "1b", 0.1862, 0.5, 0.0614], ["Ir", "1a", 0.4377, 0, 0.3128], ["Ir", "1b", 0.438, 0.5, 0.8132], ["Ir", "1b", 0.6882, 0.5, 0.5628], ["Ir", "1b", 0.9372, 0.5, 0.3131], ["As", "1a", 0.125, 0, 0.3754], ["As", "1a", 0.3744, 0, 0.124], ["As", "1a", 0.6254, 0, 0.8753], ["As", "1a", 0.8756, 0, 0.6258], ["As", "1b", 0.1244, 0.5, 0.8752], ["As", "1b", 0.3746, 0.5, 0.6255], ["As", "1b", 0.6249, 0.5, 0.3752], ["As", "1b", 0.8745, 0.5, 0.1241]], "relaxed_in": "r²SCAN", "starting_structure": "a calculated one from the Open Quantum Materials Database"}, "values": {"host_band_gap_eV": 0.56, "stable_charges": [1, -1], "further_charges_may_be_stable": true, "transition_levels": [{"charges": "+1/-1", "above_valence_band_eV": 0.14, "below_conduction_band_eV": 0.42}]}, "ground_state": {"method": "r²SCAN", "program": "our DFT code", "energy_above_hull_meV_per_atom": 0, "magnetic_order": "none"}, "notes_on_the_results": {"notes": ["Charges from +1 to −1 were calculated, in a supercell of 96 atoms whose images lie 11.4 Å apart. There, at one mean-value k-point, away from Γ, VASP relaxed ten defect structures with PBEsol, and then, with r²SCAN, the best at each charge that the defect held. A relaxation stops, often at its first step in the second functional, once it is predicted to gain under 4 meV more in the first or 8 meV in the second, and that gain is counted. One that runs out of steps may have up to 50 meV left. The size correction (after Kumagai and Oba) uses a static permittivity of 20, from our DFT code's perturbation theory with r²SCAN. That functional gives this crystal a direct gap of only 0.24 eV, so the permittivity is a rough one, from a coarse k-mesh that avoids the points of high symmetry. Of three sites it is on the one that is lowest at a charge of −1, by 0.03 and 0.10 eV in PBEsol. Its other charges were started only there, and on another site its levels may differ. Of the eight sites that As has, only three were calculated.", "VASP then ran HSE06 on three of the defect's structures and on the perfect cell, with the atoms held. Those are the states that were stable in r²SCAN or might become so, and the hybrid hasn't tested any other charge. The valence-band top is the perfect cell's highest level, moved by HSE06's own step from its k-point to the true top, and the gap of 0.6 eV is HSE06's by our DFT code. These values leave out spin–orbit coupling, which narrows the ground state's gap by 0.08 eV. The step from the perfect cell's highest filled level to the valence-band top is 0.19 eV, by two HSE06 runs in our DFT code on r²SCAN's structures: the perfect supercell at its one k-point, and the crystal's own cell on a k-mesh. Having only one k-point shifts that level, usually downwards through the exact exchange, and counting the step from it cancels that error.", "As the Fermi level rises through the gap, the defect's charge goes from +1 to −1. (+1/−1) lies 0.14 eV above the valence-band top and 0.42 eV below the conduction-band bottom. It takes more than one electron at once, but there the charge 0 lies 0.03 eV higher, so near that a negative U isn't shown.", "Counting from the valence-band top, the study from r²SCAN's energies, in the same gap, has (+1/−1) at 0.17 eV. Not all of that study's levels are settled.", "At a charge of −1, it has 3 Rh at 2.58 to 2.63 Å, 1 Ir at 2.64 Å and 6 Hf at 2.90 to 2.98 Å, where As had 3 Rh at 2.62 Å, 1 Ir at 2.63 Å and 6 Hf at 3.01 to 3.04 Å. At a charge of +1, it has 1 Ir at 2.25 Å, 2 Rh at 2.36 Å and 3 Hf at 2.60 to 2.68 Å, where As had 3 Rh at 2.62 Å, 1 Ir at 2.63 Å and 6 Hf at 3.01 to 3.04 Å (of which 3 Hf are now 3.47 to 3.56 Å away and 1 Rh is now 3.47 Å away), and lies 0.7 Å off the site.", "The remaining notes are on the crystal's structure and ground state.", "In r²SCAN, a gap as narrow as this crystal's is often half the real one, or less."]}, "run_times": {"this_property": ["Our DFT code, r²SCAN single point (24 atoms, 24 k-points): 35 s on 4 vCPUs (AMD EPYC).", "Our DFT code, HSE06 single point with band energies, 2 runs (24 atoms, 40 k-points): 13 min (bands at 5 k-points) and 13 min (bands at 2 k-points) on 32 vCPUs (AMD EPYC).", "Our DFT code, r²SCAN single point with band energies (24 atoms, 40 k-points, bands at 4 k-points): 55 s on 4 vCPUs (AMD EPYC).", "Our DFT code, r²SCAN DFPT permittivity and Born charges with their ground state (24 atoms, 18 k-points): 15 min on 16 vCPUs (AMD EPYC).", "Our DFT code, r²SCAN DFPT Γ-point phonons with their ground state (24 atoms, 18 k-points): 3.0 h on 16 vCPUs (AMD EPYC).", "pydefect, finite-size charge corrections, 11 runs: 2 to 3 s each on 4 vCPUs (AMD EPYC), summing to 32 s.", "Our DFT code, HSE06 single point of the perfect supercell for the step to the valence-band top (96 atoms, 1 k-point): 88 s on 16 vCPUs (Intel Xeon).", "Our DFT code, HSE06 single point with band edges for the step to the valence-band top (24 atoms, 48 k-points): 3.8 min on 16 vCPUs (Intel Xeon).", "Its runs, timed or not, include those on the perfect crystal, and the semilocal search for the defect's structures."]}}